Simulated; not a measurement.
{"material": "amorphous SiO₂/largely crystalline HfO₂ with an oxide layer of 50% Al and 50% Sc", "family": "dipole layers between amorphous silica and largely crystalline hafnia", "design": {"dopant": "Sc", "codopant": "Al", "share": 50}, "added_cations_1e14_per_cm2": {"Al": 3.63, "Sc": 3.63}, "method": "Learned potentials made this structure. NEP89 quenched the two films, and PET-MAD relaxed them, and then, with every mass set to 25 u, melted the middle of the stack at 5000 K, held it at 3200 K for 4.5 ps, cooled it to 1400 K in 9 ps and then to 100 K, and relaxed it. r²SCAN at 500 eV (PAW, Γ point, dipole correction) then relaxed it for up to 12 steps, towards 0.12 eV/Å. Atoms tagged 0 stayed where the potentials put them, and those tagged 2 moved as one body. The undoped stacks' and crystalline oxides' values were calculated beforehand in the DFT code, with the same PAW files. A threshold shift is the vacuum step of a blank, which is the same stack with a layer of HfO₂, less this stack's.", "check_against_measurements": "This method missed its check: for six elements, differences between mean shifts were 0.32 V off, where 0.25 was allowed and predicting no change gives 0.44. That supports a large change's direction, and not its size. The other quantities are unchecked. Measured with Al alone, in other stacks: +40 mV for each 10¹⁴/cm² (Suarez-Segovia et al., IEEE Electron Device Letters), and +0.12 V for 0.56 nm of its oxide (Zheng et al., IEEE Transactions on Electron Devices, 2022). Measured with Sc alone, in other stacks: −0.05 V for a whole film of its oxide, with fixed charge taken out (Adachi et al., ECS Transactions 11(4), 157, 2007).", "limits": "There is no silicon channel, gate metal or fixed charge, and the layer was put at the interface by hand. The potentials have no explicit long-range electrostatics. PET-MAD's energies favour large dipoles more than r²SCAN's do, so it probably exaggerates differences between layers. The slab's free faces can set its gap. The melt's height is fixed by an assumed volume for each oxide, which the added thickness mostly repeats.", "note": "This is one small glass. Its step scatters from glass to glass by 0.6 to 1.2 V, depending on the layer, so only the mean of many is a prediction. A state's shares are as the DFT code divides it among the atoms, and another division would give other shares.", "zero_of_the_shifts": "The blank only adds HfO₂ to HfO₂, which should shift nothing, yet its vacuum step lies 0.26 ± 0.05 V from that of the stack with no layer, for an unknown cause. So the zero of these shifts is unsure by about that much, and those from the blank were mostly more negative than the measured ones. This layer's mean shift is negative from the blank and positive from the stack with no layer, so the calculation doesn't show which way it moves a threshold.", "threshold_shift_of_all_cells_V": {"mean": -0.108, "standard_error": 0.071, "cells": 127, "mean_from_the_stack_with_no_layer": 0.156}, "r2SCAN": {"vacuum_step_hafnia_less_silica_eV": -0.15, "slab_gap_eV": 2.988, "highest_filled_state_shares": {"Si": 0.01, "O": 0.95, "Hf": 0.01, "Al": 0.01, "Sc": 0.02}, "lowest_empty_state_shares": {"Si": 0.44, "O": 0.55, "Hf": 0.0, "Al": 0.01, "Sc": 0.0}, "threshold_shift_V": -1.254, "largest_force_left_eV_per_angstrom": 0.119, "dopants": {"Al": {"effective_coordination_number": 3.93, "oxygen_bond_angstrom": 1.768, "share_of_its_oxygens_on_Si": 0.36, "share_of_its_oxygens_on_Hf": 0.57}, "Sc": {"effective_coordination_number": 4.43, "oxygen_bond_angstrom": 2.03, "share_of_its_oxygens_on_Si": 0.41, "share_of_its_oxygens_on_Hf": 0.47}}, "Si_O_Si_bridges": 39, "oxygens_on_one_Si": 16, "O_O_bonds": 0}, "structure_from_the_learned_potentials": {"cell_angstrom": [10.5, 10.5, 29.0], "elements": "Si O Si O O Si Si O Si O O O O Si O Si O O O O Si O Si O O Si Si Si O O O O Si O O Si O O O Si O O O Si O Si O O O O O O O Si Si O O O O O O O Si Si Si O Si O O Si O O O Hf O O O Hf Hf O Hf O O O O O O O O O O Hf O O O Hf O O O Hf O O O O O Hf O O O Hf O Hf O Hf Hf O Hf O O O O O Hf Hf O Hf Hf O O O Hf O Hf Hf O O Hf O O O Hf O Hf Hf O Al Al O Al Sc O O Sc O Al O O O O Sc O Sc O O", "tags": "00001100011011111111101000011110101011010100110101001100111000000000110012211121221212212221111111212211222122122122121112221111221221122122211111111111111111111111", "positions_angstrom": [[4.75, 7.036, 8.821], [2.42, 5.132, 6.075], [0.911, 1.338, 6.34], [9.968, 1.146, 5.571], [8.413, 1.064, 12.013], [8.037, 6.294, 9.286], [4.015, 5.354, 6.453], [6.361, 6.863, 9.031], [9.177, 10.267, 6.004], [9.482, 7.148, 9.233], [5.779, 0.868, 12.032], [8.077, 5.046, 8.174], [9.528, 0.6, 19.401], [4.262, 0.745, 11.248], [7.794, 5.65, 10.752], [9.516, 8.746, 13.411], [3.896, 6.224, 15.117], [7.524, 7.323, 15.567], [4.548, 0.897, 9.648], [1.737, 8.729, 10.047], [2.274, 4.883, 9.348], [4.184, 5.686, 8.062], [3.018, 8.33, 11.114], [8.884, 2.545, 8.286], [4.571, 6.675, 5.665], [6.017, 2.934, 6.428], [1.333, 4.062, 6.669], [7.089, 1.764, 11.438], [2.517, 7.604, 12.401], [6.944, 5.566, 13.329], [3.777, 9.724, 11.461], [9.097, 10.41, 7.644], [8.627, 1.07, 14.73], [2.568, 8.235, 5.684], [5.171, 3.718, 15.65], [8.727, 3.839, 7.313], [9.62, 9.214, 11.857], [7.07, 1.356, 9.866], [7.56, 3.459, 6.223], [7.294, 7.042, 13.956], [10.188, 4.301, 6.676], [6.975, 3.332, 11.763], [1.618, 2.688, 5.834], [0.97, 7.788, 9.037], [1.603, 6.296, 9.15], [9.793, 0.29, 11.528], [4.386, 8.223, 7.761], [1.336, 3.233, 13.229], [6.209, 0.022, 7.68], [9.849, 0.575, 9.968], [0.701, 8.116, 7.502], [10.209, 9.089, 5.484], [2.69, 4.342, 10.724], [3.942, 4.607, 15.025], [6.171, 10.5, 6.05], [0.667, 1.459, 7.94], [9.22, 4.501, 12.596], [3.838, 4.21, 13.458], [3.976, 7.343, 10.191], [5.818, 1.536, 5.589], [7.659, 10.104, 5.474], [1.819, 3.884, 8.19], [4.148, 8.184, 6.138], [5.887, 1.155, 8.79], [1.2, 8.951, 6.198], [4.926, 4.071, 6.036], [9.696, 1.158, 8.53], [5.078, 9.391, 5.549], [9.2, 0.75, 16.197], [7.727, 4.785, 12.118], [1.77, 10.483, 6.21], [5.759, 2.565, 7.999], [6.863, 0.67, 19.853], [4.327, 2.503, 23.102], [0.327, 9.507, 21.513], [6.536, 4.115, 19.797], [1.272, 2.678, 17.934], [5.58, 9.556, 19.354], [6.993, 7.753, 21.999], [8.544, 9.97, 14.084], [4.329, 6.002, 23.1], [3.184, 0.754, 23.523], [1.431, 0.845, 19.969], [5.626, 7.752, 23.471], [1.629, 6.278, 17.83], [0.329, 6.005, 21.513], [5.577, 9.506, 21.515], [8.8, 7.324, 13.37], [0.374, 4.253, 23.468], [8.103, 2.503, 21.71], [8.105, 6.004, 21.708], [2.508, 4.364, 17.927], [2.518, 8.729, 15.759], [7.052, 1.403, 14.662], [3.931, 5.967, 18.707], [5.757, 5.916, 19.382], [9.53, 6.21, 17.528], [6.431, 7.74, 19.88], [8.433, 4.254, 23.521], [0.158, 6.176, 19.32], [5.574, 2.505, 21.514], [3.185, 7.754, 23.522], [9.669, 9.149, 17.377], [1.751, 7.856, 19.807], [0.324, 2.502, 21.51], [9.578, 2.502, 23.098], [3.182, 4.254, 23.526], [3.773, 0.81, 16.794], [5.624, 4.252, 23.471], [9.581, 9.502, 23.101], [6.978, 9.412, 17.86], [9.578, 6.002, 23.098], [0.377, 0.754, 23.47], [8.438, 4.496, 17.555], [1.742, 4.254, 21.997], [2.855, 9.504, 21.711], [10.309, 4.333, 14.196], [5.577, 6.003, 21.514], [9.09, 4.208, 15.769], [9.546, 7.836, 19.56], [1.488, 4.367, 19.854], [8.435, 0.755, 23.525], [4.329, 9.504, 23.1], [6.992, 0.754, 22.0], [4.136, 8.67, 18.02], [0.252, 9.496, 19.35], [8.191, 7.715, 17.384], [3.922, 3.09, 18.597], [2.852, 2.504, 21.712], [2.856, 6.002, 21.711], [5.549, 2.291, 19.369], [5.625, 0.755, 23.472], [1.741, 0.753, 21.996], [0.762, 9.802, 16.009], [6.983, 5.959, 17.831], [8.104, 9.504, 21.717], [1.744, 7.754, 21.997], [6.418, 1.794, 17.578], [8.435, 7.751, 23.525], [0.376, 7.755, 23.469], [6.991, 4.254, 21.997], [9.508, 4.502, 19.379], [8.173, 0.65, 17.936], [10.458, 2.603, 19.425], [6.314, 8.155, 13.345], [2.876, 7.415, 18.444], [0.861, 1.605, 13.641], [1.414, 0.827, 15.057], [3.918, 9.596, 16.383], [2.316, 7.182, 14.347], [8.799, 2.583, 18.164], [0.887, 5.881, 14.402], [6.342, 10.026, 13.734], [3.349, 1.868, 11.854], [2.835, 3.473, 12.317], [4.319, 0.634, 19.537], [2.674, 4.105, 15.995], [5.162, 10.047, 15.213], [9.69, 2.083, 14.079], [5.338, 1.795, 15.886], [0.318, 8.701, 14.339], [2.683, 1.198, 18.397], [0.65, 0.736, 12.189], [1.573, 9.959, 17.87]]}, "structure_after_r2SCAN": {"cell_angstrom": [10.5, 10.5, 29.0], "elements": "Si O Si O O Si Si O Si O O O O Si O Si O O O O Si O Si O O Si Si Si O O O O Si O O Si O O O Si O O O Si O Si O O O O O O O Si Si O O O O O O O Si Si Si O Si O O Si O O O Hf O O O Hf Hf O Hf O O O O O O O O O O Hf O O O Hf O O O Hf O O O O O Hf O O O Hf O Hf O Hf Hf O Hf O O O O O Hf Hf O Hf Hf O O O Hf O Hf Hf O O Hf O O O Hf O Hf Hf O Al Al O Al Sc O O Sc O Al O O O O Sc O Sc O O", "tags": "00001100011011111111101000011110101011010100110101001100111000000000110012211121221212212221111111212211222122122122121112221111221221122122211111111111111111111111", "positions_angstrom": [[4.75, 7.036, 8.821], [2.42, 5.132, 6.075], [0.911, 1.338, 6.34], [9.968, 1.146, 5.571], [8.407, 0.942, 11.997], [8.031, 6.284, 9.294], [4.015, 5.354, 6.453], [6.361, 6.863, 9.031], [9.177, 10.267, 6.004], [9.463, 7.153, 9.234], [5.781, 0.818, 12.006], [8.077, 5.046, 8.174], [9.677, 0.48, 19.4], [4.269, 0.697, 11.23], [7.791, 5.596, 10.741], [9.59, 8.632, 13.363], [4.0, 6.117, 15.061], [7.616, 7.23, 15.522], [4.551, 0.847, 9.631], [1.748, 8.722, 10.043], [2.223, 4.866, 9.377], [4.184, 5.686, 8.062], [3.014, 8.3, 11.119], [8.884, 2.545, 8.286], [4.571, 6.675, 5.665], [6.017, 2.934, 6.428], [1.333, 4.062, 6.669], [7.108, 1.692, 11.433], [2.512, 7.545, 12.384], [7.021, 5.452, 13.332], [3.795, 9.678, 11.475], [9.097, 10.41, 7.644], [8.677, 0.906, 14.714], [2.568, 8.235, 5.684], [5.279, 3.584, 15.564], [8.727, 3.839, 7.313], [9.677, 9.118, 11.806], [7.081, 1.325, 9.852], [7.56, 3.459, 6.223], [7.374, 6.941, 13.919], [10.188, 4.301, 6.676], [7.022, 3.257, 11.751], [1.618, 2.688, 5.834], [0.97, 7.788, 9.037], [1.58, 6.286, 9.151], [9.813, 0.208, 11.514], [4.386, 8.223, 7.761], [1.37, 3.128, 13.256], [6.209, 0.022, 7.68], [9.874, 0.568, 9.965], [0.701, 8.116, 7.502], [10.209, 9.089, 5.484], [2.629, 4.32, 10.752], [4.047, 4.495, 14.982], [6.171, 10.5, 6.05], [0.667, 1.459, 7.94], [9.29, 4.398, 12.523], [3.899, 4.122, 13.41], [3.968, 7.33, 10.182], [5.818, 1.536, 5.589], [7.659, 10.104, 5.474], [1.819, 3.884, 8.19], [4.148, 8.184, 6.138], [5.887, 1.155, 8.79], [1.2, 8.951, 6.198], [4.926, 4.071, 6.036], [9.696, 1.158, 8.53], [5.078, 9.391, 5.549], [9.243, 0.553, 16.173], [7.782, 4.702, 12.094], [1.77, 10.483, 6.21], [5.759, 2.565, 7.999], [7.008, 0.56, 19.835], [4.481, 2.392, 23.095], [0.481, 9.396, 21.507], [6.695, 4.009, 19.773], [1.415, 2.561, 17.916], [5.718, 9.439, 19.342], [7.147, 7.642, 21.992], [8.597, 9.834, 14.028], [4.484, 5.891, 23.094], [3.338, 0.643, 23.517], [1.585, 0.74, 19.957], [5.78, 7.64, 23.464], [1.754, 6.157, 17.821], [0.483, 5.894, 21.506], [5.732, 9.394, 21.508], [8.879, 7.205, 13.317], [0.528, 4.142, 23.461], [8.257, 2.392, 21.703], [8.26, 5.892, 21.701], [2.643, 4.243, 17.92], [2.604, 8.593, 15.744], [7.109, 1.247, 14.625], [4.068, 5.851, 18.691], [5.885, 5.807, 19.379], [9.636, 6.11, 17.547], [6.57, 7.626, 19.864], [8.588, 4.142, 23.514], [0.288, 6.064, 19.323], [5.729, 2.393, 21.508], [3.34, 7.643, 23.516], [9.817, 8.98, 17.38], [1.912, 7.747, 19.792], [0.478, 2.391, 21.504], [9.733, 2.391, 23.091], [3.337, 4.143, 23.519], [3.916, 0.668, 16.782], [5.779, 4.141, 23.464], [9.736, 9.391, 23.095], [7.107, 9.309, 17.844], [9.732, 5.891, 23.092], [0.531, 0.643, 23.464], [8.558, 4.392, 17.584], [1.896, 4.142, 21.991], [3.01, 9.393, 21.704], [10.336, 4.24, 14.17], [5.732, 5.892, 21.507], [9.162, 4.124, 15.772], [9.709, 7.723, 19.608], [1.641, 4.237, 19.845], [8.59, 0.644, 23.519], [4.483, 9.392, 23.093], [7.146, 0.642, 21.993], [4.26, 8.549, 17.998], [0.4, 9.375, 19.346], [8.292, 7.604, 17.339], [4.07, 2.979, 18.577], [3.007, 2.393, 21.706], [3.01, 5.891, 21.704], [5.686, 2.188, 19.371], [5.78, 0.644, 23.466], [1.896, 0.642, 21.989], [0.85, 9.661, 16.006], [7.1, 5.862, 17.818], [8.258, 9.393, 21.71], [1.898, 7.642, 21.99], [6.559, 1.724, 17.572], [8.589, 7.639, 23.518], [0.53, 7.644, 23.462], [7.146, 4.142, 21.99], [9.653, 4.383, 19.387], [8.293, 0.567, 17.972], [10.622, 2.486, 19.42], [6.403, 8.041, 13.272], [3.007, 7.287, 18.422], [0.894, 1.499, 13.662], [1.467, 0.705, 15.056], [4.014, 9.456, 16.363], [2.385, 7.053, 14.335], [8.984, 2.466, 18.135], [0.931, 5.77, 14.373], [6.379, 9.91, 13.675], [3.34, 1.82, 11.799], [2.836, 3.406, 12.318], [4.47, 0.526, 19.52], [2.81, 4.009, 15.983], [5.226, 9.891, 15.16], [9.716, 1.958, 14.088], [5.454, 1.67, 15.883], [0.38, 8.598, 14.306], [2.828, 1.079, 18.387], [0.659, 0.65, 12.2], [1.697, 9.869, 17.842]]}, "run_times": ["melt and quench of 2 cells with the learned potential PET-MAD, 64 runs (164 atoms): 2,060 to 5,225 s each on 4 vCPUs (AMD EPYC, Intel Xeon).", "r²SCAN relaxation, 128 runs (164 atoms): 98 to 963 s each on 16 vCPUs (AMD EPYC, Intel Xeon).", "HSE06 single point, 4 runs (164 atoms): 377 to 1,376 s each on 16 vCPUs (AMD EPYC, Intel Xeon)."]}